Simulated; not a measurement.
{"material": "amorphous Zn₀.₈Si₀.₂O₀.₈₇N₀.₂₂ on GaN", "family": "amorphous insulators on GaN and silicon carbide", "design": {"channel": "GaN", "host": "Zn", "guest": "Si", "share": 0.2, "nitrogen": 0.2}, "what": "one periodic stack of amorphous Zn₀.₈Si₀.₂O₀.₈₇N₀.₂₂ and GaN(0001), with two interfaces", "formula": "Ga120Zn56H18N136O69Si14", "method": "Quenched from the melt with the learned potential PET-MAD, and partly relaxed in r²SCAN with the channel's inner planes held. The barriers use this stack's line-up, HSE06 edges for the channel, and dielectric-dependent PBE0 edges for the vibrating glass. The channel is two mirrored halves, whose backs are capped with hydrogen and face each other across a gap.", "check_against_measurements": {"summary": "Barriers for holes were compared with 18 photoemission values from three groups, mostly of simple oxides on GaN. A change of insulator within one group's values was 0.63 eV off, against 1.03 eV for predicting no change, but among the metal oxides alone it was hardly better than predicting no change. Barriers for electrons failed the same check (1.6 eV off, no better than no change), and oxynitrides, the interface's own dipole and the other properties are unchecked.", "properties": {"barrier for holes": {"bar": "missed, with an error in a change of 0.63 eV, where 0.5 was allowed and predicting no change gives 1.03", "least_change_taken_as_resolved": "0.65 eV"}}, "failed": {"barrier for electrons": "an error in a change of 1.63 eV, against a bar of 0.50 and 1.60 for predicting no change"}}, "known_limit": "Against 12 measured cases on GaN and SiC, ten of this method's conduction edges were within about 0.8 eV, as often high as low. MgO's was about 3 eV too low, and that of an oxide of Al and Ti 1.5 eV too high. So a change in the barrier for electrons between insulators was no better than predicting none.", "caveats": ["By our own rule, a cell is partly crystallised if its cations' strongest Bragg peak is over half a perfect crystal's. Glassy ones have 0.15 to 0.4 of it, and some lie between.", "The hybrid's gaps of these glasses can miss those of real films by about 2 eV either way. Silica's is 9.9 eV against a measured 8.9 (Afanas'ev and Stesmans, 2000), and MgO's barriers on GaN are 2.3 eV for holes and 0.1 for electrons, against a measured 1.2 and 2.8 (Supardan and colleagues, 2019)."], "against_photoemission": "This very pair wasn't compared. In the check's ZnO on GaN, the barrier for holes is 0.71 eV below one group's measured value. Nitrogen moves the valence edge, and this design may miss by another amount.", "quench_ps": 14.1, "partly_crystallised": false, "strongest_bragg_peak_of_the_cations": 0.202, "barriers_ev": {"electrons": 0.948, "holes": -0.566}, "r2scan_gap_at_one_k_point_ev": 1.126, "largest_force_left_ev_angstrom": 0.364, "structure_from_learned_potential": {"lattice_angstrom": [[9.567, 5.524, 0.0], [-9.567, 5.524, 0.0], [0.0, 0.0, 50.497]], "sites_fractional": [["Ga", 0.0011, 0.5059, 0.5583], ["Ga", 0.1681, 0.8381, 0.5562], ["Ga", 0.9987, 0.9984, 0.5543], ["Ga", 0.1638, 0.3294, 0.5537], ["Ga", 0.3342, 0.6634, 0.5556], ["Ga", 0.3311, 0.1673, 0.5505], ["Ga", 0.4975, 0.4931, 0.554], ["Ga", 0.6633, 0.8261, 0.5561], ["Ga", 0.4971, 0.0015, 0.5528], ["Ga", 0.6667, 0.3331, 0.555], ["Ga", 0.8381, 0.6706, 0.5615], ["Ga", 0.8302, 0.1622, 0.5555], ["N", 0.1691, 0.6705, 0.5443], ["N", 0.3303, 0.9994, 0.5414], ["N", 0.1626, 0.1633, 0.541], ["N", 0.3328, 0.4979, 0.5417], ["N", 0.5001, 0.8332, 0.5435], ["N", 0.5009, 0.3312, 0.5415], ["N", 0.6697, 0.6622, 0.5444], ["N", 0.829, 0.9935, 0.5432], ["N", 0.6654, 0.1662, 0.5421], ["N", 0.8351, 0.5057, 0.5448], ["N", 0.9987, 0.83, 0.5438], ["N", 0.9977, 0.3353, 0.5433], ["Ga", 0.1665, 0.6666, 0.5049], ["Ga", 0.3323, 0.9988, 0.503], ["Ga", 0.1652, 0.1663, 0.5028], ["Ga", 0.3333, 0.4999, 0.5036], ["Ga", 0.5003, 0.8327, 0.5042], ["Ga", 0.5014, 0.334, 0.5031], ["Ga", 0.6688, 0.6663, 0.505], ["Ga", 0.8324, 0.9992, 0.5042], ["Ga", 0.6673, 0.1673, 0.5038], ["Ga", 0.8347, 0.5023, 0.5054], ["Ga", 0.999, 0.8316, 0.5047], ["Ga", 0.9994, 0.3343, 0.5046], ["N", 0.0, 0.5, 0.4915], ["N", 0.1667, 0.8333, 0.4915], ["N", 0.0, 0.0, 0.4915], ["N", 0.1667, 0.3333, 0.4915], ["N", 0.3333, 0.6667, 0.4915], ["N", 0.3333, 0.1667, 0.4915], ["N", 0.5, 0.5, 0.4915], ["N", 0.6667, 0.8333, 0.4915], ["N", 0.5, 0.0, 0.4915], ["N", 0.6667, 0.3333, 0.4915], ["N", 0.8333, 0.6667, 0.4915], ["N", 0.8333, 0.1667, 0.4915], ["Ga", 0.0, 0.5, 0.4528], ["Ga", 0.1667, 0.8333, 0.4528], ["Ga", 0.0, 0.0, 0.4528], ["Ga", 0.1667, 0.3333, 0.4528], ["Ga", 0.3333, 0.6667, 0.4528], ["Ga", 0.3333, 0.1667, 0.4528], ["Ga", 0.5, 0.5, 0.4528], ["Ga", 0.6667, 0.8333, 0.4528], ["Ga", 0.5, 0.0, 0.4528], ["Ga", 0.6667, 0.3333, 0.4528], ["Ga", 0.8333, 0.6667, 0.4528], ["Ga", 0.8333, 0.1667, 0.4528], ["N", 0.1667, 0.6667, 0.4401], ["N", 0.3333, 1.0, 0.4401], ["N", 0.1667, 0.1667, 0.4401], ["N", 0.3333, 0.5, 0.4401], ["N", 0.5, 0.8333, 0.4401], ["N", 0.5, 0.3333, 0.4401], ["N", 0.6667, 0.6667, 0.4401], ["N", 0.8333, 1.0, 0.4401], ["N", 0.6667, 0.1667, 0.4401], ["N", 0.8333, 0.5, 0.4401], ["N", 0.0, 0.8333, 0.4401], ["N", 1.0, 0.3333, 0.4401], ["Ga", 0.1667, 0.6667, 0.4013], ["Ga", 0.3333, 1.0, 0.4013], ["Ga", 0.1667, 0.1667, 0.4013], ["Ga", 0.3333, 0.5, 0.4013], ["Ga", 0.5, 0.8333, 0.4013], ["Ga", 0.5, 0.3333, 0.4013], ["Ga", 0.6667, 0.6667, 0.4013], ["Ga", 0.8333, 1.0, 0.4013], ["Ga", 0.6667, 0.1667, 0.4013], ["Ga", 0.8333, 0.5, 0.4013], ["Ga", 0.0, 0.8333, 0.4013], ["Ga", 1.0, 0.3333, 0.4013], ["N", 0.0, 0.5, 0.3887], ["N", 0.1667, 0.8333, 0.3887], ["N", 0.0, 0.0, 0.3887], ["N", 0.1667, 0.3333, 0.3887], ["N", 0.3333, 0.6667, 0.3887], ["N", 0.3333, 0.1667, 0.3887], ["N", 0.5, 0.5, 0.3887], ["N", 0.6667, 0.8333, 0.3887], ["N", 0.5, 0.0, 0.3887], ["N", 0.6667, 0.3333, 0.3887], ["N", 0.8333, 0.6667, 0.3887], ["N", 0.8333, 0.1667, 0.3887], ["Ga", 0.0, 0.5, 0.3499], ["Ga", 0.1667, 0.8333, 0.3499], ["Ga", 0.0, 0.0, 0.3499], ["Ga", 0.1667, 0.3333, 0.3499], ["Ga", 0.3333, 0.6667, 0.3499], ["Ga", 0.3333, 0.1667, 0.3499], ["Ga", 0.5, 0.5, 0.3499], ["Ga", 0.6667, 0.8333, 0.3499], ["Ga", 0.5, 0.0, 0.3499], ["Ga", 0.6667, 0.3333, 0.3499], ["Ga", 0.8333, 0.6667, 0.3499], ["Ga", 0.8333, 0.1667, 0.3499], ["N", 0.1667, 0.6667, 0.3372], ["N", 0.3333, 1.0, 0.3372], ["N", 0.1667, 0.1667, 0.3372], ["N", 0.3333, 0.5, 0.3372], ["N", 0.5, 0.8333, 0.3372], ["N", 0.5, 0.3333, 0.3372], ["N", 0.6667, 0.6667, 0.3372], ["N", 0.8333, 1.0, 0.3372], ["N", 0.6667, 0.1667, 0.3372], ["N", 0.8333, 0.5, 0.3372], ["N", 0.0, 0.8333, 0.3372], ["N", 1.0, 0.3333, 0.3372], ["H", 0.3333, 1.0, 0.317], ["H", 0.1667, 0.1667, 0.317], ["H", 0.3333, 0.5, 0.317], ["H", 0.5, 0.8333, 0.317], ["H", 0.6667, 0.6667, 0.317], ["H", 0.6667, 0.1667, 0.317], ["H", 0.8333, 0.5, 0.317], ["H", 0.0, 0.8333, 0.317], ["H", 1.0, 0.3333, 0.317], ["Ga", 0.009, 0.5205, 0.9999], ["Ga", 0.158, 0.812, 0.0], ["Ga", 0.0049, 0.9989, 0.9978], ["Ga", 0.1723, 0.3339, 0.9992], ["Ga", 0.3427, 0.6692, 0.0021], ["Ga", 0.331, 0.1622, 0.9985], ["Ga", 0.5029, 0.4964, 0.0005], ["Ga", 0.6679, 0.8323, 0.001], ["Ga", 0.5, 0.9963, 0.0005], ["Ga", 0.6666, 0.3312, 0.9991], ["Ga", 0.8318, 0.6663, 0.9981], ["Ga", 0.8354, 0.168, 0.0059], ["N", 0.178, 0.6642, 0.016], ["N", 0.3273, 0.9906, 0.0106], ["N", 0.1654, 0.165, 0.0124], ["N", 0.3369, 0.4993, 0.0128], ["N", 0.5059, 0.836, 0.0143], ["N", 0.4995, 0.3273, 0.0131], ["N", 0.6663, 0.6658, 0.0129], ["N", 0.8381, 0.0009, 0.0121], ["N", 0.6666, 0.1648, 0.0128], ["N", 0.834, 0.5002, 0.0118], ["N", 0.0003, 0.8303, 0.0117], ["N", 0.0036, 0.3411, 0.0094], ["Ga", 0.1684, 0.6671, 0.0531], ["Ga", 0.3318, 0.9988, 0.0506], ["Ga", 0.1667, 0.1659, 0.0509], ["Ga", 0.3343, 0.5002, 0.0515], ["Ga", 0.5006, 0.8336, 0.0522], ["Ga", 0.4996, 0.3323, 0.0513], ["Ga", 0.6666, 0.6659, 0.0514], ["Ga", 0.8343, 0.9983, 0.0518], ["Ga", 0.665, 0.1668, 0.0521], ["Ga", 0.8329, 0.5003, 0.0508], ["Ga", 0.9998, 0.8327, 0.0508], ["Ga", 0.0029, 0.3368, 0.0514], ["N", 0.0, 0.5, 0.0641], ["N", 0.1667, 0.8333, 0.0641], ["N", 0.0, 0.0, 0.0641], ["N", 0.1667, 0.3333, 0.0641], ["N", 0.3333, 0.6667, 0.0641], ["N", 0.3333, 0.1667, 0.0641], ["N", 0.5, 0.5, 0.0641], ["N", 0.6667, 0.8333, 0.0641], ["N", 0.5, 0.0, 0.0641], ["N", 0.6667, 0.3333, 0.0641], ["N", 0.8333, 0.6667, 0.0641], ["N", 0.8333, 0.1667, 0.0641], ["Ga", 0.0, 0.5, 0.1029], ["Ga", 0.1667, 0.8333, 0.1029], ["Ga", 0.0, 0.0, 0.1029], ["Ga", 0.1667, 0.3333, 0.1029], ["Ga", 0.3333, 0.6667, 0.1029], ["Ga", 0.3333, 0.1667, 0.1029], ["Ga", 0.5, 0.5, 0.1029], ["Ga", 0.6667, 0.8333, 0.1029], ["Ga", 0.5, 0.0, 0.1029], ["Ga", 0.6667, 0.3333, 0.1029], ["Ga", 0.8333, 0.6667, 0.1029], ["Ga", 0.8333, 0.1667, 0.1029], ["N", 0.1667, 0.6667, 0.1155], ["N", 0.3333, 1.0, 0.1155], ["N", 0.1667, 0.1667, 0.1155], ["N", 0.3333, 0.5, 0.1155], ["N", 0.5, 0.8333, 0.1155], ["N", 0.5, 0.3333, 0.1155], ["N", 0.6667, 0.6667, 0.1155], ["N", 0.8333, 1.0, 0.1155], ["N", 0.6667, 0.1667, 0.1155], ["N", 0.8333, 0.5, 0.1155], ["N", 0.0, 0.8333, 0.1155], ["N", 1.0, 0.3333, 0.1155], ["Ga", 0.1667, 0.6667, 0.1543], ["Ga", 0.3333, 1.0, 0.1543], ["Ga", 0.1667, 0.1667, 0.1543], ["Ga", 0.3333, 0.5, 0.1543], ["Ga", 0.5, 0.8333, 0.1543], ["Ga", 0.5, 0.3333, 0.1543], ["Ga", 0.6667, 0.6667, 0.1543], ["Ga", 0.8333, 1.0, 0.1543], ["Ga", 0.6667, 0.1667, 0.1543], ["Ga", 0.8333, 0.5, 0.1543], ["Ga", 0.0, 0.8333, 0.1543], ["Ga", 1.0, 0.3333, 0.1543], ["N", 0.0, 0.5, 0.167], ["N", 0.1667, 0.8333, 0.167], ["N", 0.0, 0.0, 0.167], ["N", 0.1667, 0.3333, 0.167], ["N", 0.3333, 0.6667, 0.167], ["N", 0.3333, 0.1667, 0.167], ["N", 0.5, 0.5, 0.167], ["N", 0.6667, 0.8333, 0.167], ["N", 0.5, 0.0, 0.167], ["N", 0.6667, 0.3333, 0.167], ["N", 0.8333, 0.6667, 0.167], ["N", 0.8333, 0.1667, 0.167], ["Ga", 0.0, 0.5, 0.2057], ["Ga", 0.1667, 0.8333, 0.2057], ["Ga", 0.0, 0.0, 0.2057], ["Ga", 0.1667, 0.3333, 0.2057], ["Ga", 0.3333, 0.6667, 0.2057], ["Ga", 0.3333, 0.1667, 0.2057], ["Ga", 0.5, 0.5, 0.2057], ["Ga", 0.6667, 0.8333, 0.2057], ["Ga", 0.5, 0.0, 0.2057], ["Ga", 0.6667, 0.3333, 0.2057], ["Ga", 0.8333, 0.6667, 0.2057], ["Ga", 0.8333, 0.1667, 0.2057], ["N", 0.1667, 0.6667, 0.2184], ["N", 0.3333, 1.0, 0.2184], ["N", 0.1667, 0.1667, 0.2184], ["N", 0.3333, 0.5, 0.2184], ["N", 0.5, 0.8333, 0.2184], ["N", 0.5, 0.3333, 0.2184], ["N", 0.6667, 0.6667, 0.2184], ["N", 0.8333, 1.0, 0.2184], ["N", 0.6667, 0.1667, 0.2184], ["N", 0.8333, 0.5, 0.2184], ["N", 0.0, 0.8333, 0.2184], ["N", 1.0, 0.3333, 0.2184], ["H", 0.3333, 1.0, 0.2386], ["H", 0.1667, 0.1667, 0.2386], ["H", 0.3333, 0.5, 0.2386], ["H", 0.5, 0.8333, 0.2386], ["H", 0.6667, 0.6667, 0.2386], ["H", 0.6667, 0.1667, 0.2386], ["H", 0.8333, 0.5, 0.2386], ["H", 0.0, 0.8333, 0.2386], ["H", 1.0, 0.3333, 0.2386], ["O", 0.5436, 0.7222, 0.6873], ["O", 0.6308, 0.0758, 0.6449], ["Zn", 0.1556, 0.4688, 0.6015], ["O", 0.5128, 0.8367, 0.9211], ["O", 0.4904, 0.4668, 0.964], ["Zn", 0.1866, 0.7816, 0.8571], ["Zn", 0.5934, 0.3072, 0.8899], ["Si", 0.322, 0.0454, 0.8913], ["Zn", 0.1938, 0.6889, 0.6696], ["O", 0.578, 0.5577, 0.7372], ["Zn", 0.5111, 0.2274, 0.7552], ["Zn", 0.3634, 0.8601, 0.8099], ["Zn", 0.6609, 0.8586, 0.8668], ["Si", 0.3429, 0.0392, 0.6039], ["Zn", 0.6319, 0.559, 0.7766], ["O", 0.2944, 0.8955, 0.6926], ["N", 0.2609, 0.9268, 0.8274], ["Zn", 0.125, 0.5032, 0.7411], ["O", 0.3373, 0.7971, 0.644], ["O", 0.3095, 0.2907, 0.6344], ["Si", 0.3829, 0.097, 0.8325], ["O", 0.4642, 0.0125, 0.5897], ["Zn", 0.3528, 0.1604, 0.6983], ["O", 0.6696, 0.3517, 0.8529], ["Zn", 0.9646, 0.5712, 0.6975], ["O", 0.8892, 0.399, 0.8794], ["Zn", 0.0991, 0.1027, 0.6571], ["Si", 0.8277, 0.3775, 0.8494], ["N", 0.1639, 0.0301, 0.9014], ["O", 0.073, 0.6654, 0.9716], ["Si", 0.9168, 0.8393, 0.7752], ["O", 0.35, 0.2098, 0.7381], ["O", 0.5386, 0.0786, 0.7428], ["N", 0.1696, 0.3079, 0.5911], ["Zn", 0.8141, 0.4849, 0.7522], ["N", 0.9986, 0.2037, 0.6474], ["Zn", 0.6462, 0.4387, 0.6828], ["Zn", 0.6605, 0.0748, 0.8379], ["Zn", 0.1837, 0.6385, 0.9464], ["Zn", 0.4143, 0.9854, 0.6618], ["O", 0.3851, 0.2246, 0.8152], ["Zn", 0.2491, 0.7457, 0.609], ["N", 0.7051, 0.4416, 0.6458], ["Zn", 0.8588, 0.6559, 0.8294], ["Zn", 0.7608, 0.6638, 0.7223], ["O", 0.7472, 0.8737, 0.6531], ["Zn", 0.6069, 0.4346, 0.6141], ["Zn", 0.5978, 0.3442, 0.8147], ["Si", 0.5137, 0.8437, 0.9524], ["O", 0.8284, 0.8178, 0.9079], ["Zn", 0.0884, 0.9318, 0.8292], ["O", 0.3324, 0.1749, 0.5894], ["Si", 0.4798, 0.6271, 0.6032], ["O", 0.5259, 0.159, 0.6862], ["Zn", 0.519, 0.9822, 0.901], ["O", 0.9774, 0.7987, 0.8012], ["O", 0.0071, 0.995, 0.5911], ["O", 0.7028, 0.9324, 0.8289], ["O", 0.6646, 0.4728, 0.9098], ["O", 0.3854, 0.0853, 0.6335], ["O", 0.0343, 0.9587, 0.7549], ["O", 0.1586, 0.0938, 0.692], ["Si", 0.0287, 0.8769, 0.608], ["O", 0.5108, 0.6177, 0.6343], ["O", 0.7984, 0.6631, 0.963], ["O", 0.7217, 0.0057, 0.6923], ["O", 0.9031, 0.5005, 0.8268], ["O", 0.4523, 0.3774, 0.6898], ["O", 0.83, 0.6878, 0.7596], ["O", 0.1559, 0.5277, 0.9182], ["Zn", 0.5913, 0.0518, 0.7069], ["Zn", 0.4944, 0.1623, 0.9463], ["O", 0.3251, 0.4638, 0.8359], ["Zn", 0.8434, 0.3325, 0.6004], ["Zn", 0.8076, 0.0907, 0.6569], ["N", 0.0667, 0.0909, 0.8382], ["O", 0.0562, 0.2664, 0.8892], ["Zn", 0.6402, 0.06, 0.608], ["O", 0.7833, 0.4978, 0.7119], ["Si", 0.198, 0.7984, 0.717], ["N", 0.8771, 0.7128, 0.6021], ["O", 0.9722, 0.4722, 0.7616], ["O", 0.6816, 0.0331, 0.8773], ["O", 0.3656, 0.1378, 0.8632], ["Zn", 0.68, 0.4851, 0.947], ["O", 0.2082, 0.3427, 0.9632], ["Zn", 0.0242, 0.9437, 0.7129], ["O", 0.0092, 0.5389, 0.6587], ["Zn", 0.1855, 0.144, 0.7615], ["N", 0.0104, 0.5152, 0.5976], ["O", 0.3677, 0.7093, 0.9652], ["O", 0.9939, 0.7666, 0.8579], ["O", 0.669, 0.3322, 0.5914], ["O", 0.8145, 0.8959, 0.7861], ["Zn", 0.6931, 0.6357, 0.8953], ["N", 0.2956, 0.4978, 0.7378], ["N", 0.3301, 0.1749, 0.961], ["N", 0.4783, 0.1327, 0.9086], ["O", 0.1997, 0.5481, 0.8026], ["Si", 0.3469, 0.3347, 0.9518], ["N", 0.1866, 0.8826, 0.5955], ["O", 0.6469, 0.3787, 0.7745], ["O", 0.2797, 0.8571, 0.7456], ["O", 0.6247, 0.6789, 0.8651], ["Zn", 0.3953, 0.4007, 0.7265], ["O", 0.5001, 0.837, 0.7305], ["Zn", 0.2198, 0.2541, 0.8207], ["O", 0.304, 0.8903, 0.8865], ["O", 0.5004, 0.6278, 0.7838], ["O", 0.1824, 0.5981, 0.8538], ["Zn", 0.6, 0.8112, 0.7998], ["Zn", 0.18, 0.3714, 0.9189], ["O", 0.9943, 0.986, 0.9614], ["Zn", 0.9883, 0.1631, 0.6089], ["Zn", 0.7607, 0.7698, 0.6244], ["Si", 0.3143, 0.311, 0.6032], ["Si", 0.4475, 0.9128, 0.7511], ["Zn", 0.5263, 0.5612, 0.8365], ["Zn", 0.3806, 0.4325, 0.661], ["Zn", 0.4957, 0.6746, 0.7452], ["Zn", 0.3248, 0.5964, 0.7042], ["Zn", 0.8949, 0.0143, 0.8195], ["Zn", 0.0086, 0.4948, 0.7981], ["N", 0.8197, 0.1509, 0.5926], ["N", 0.161, 0.631, 0.709], ["Zn", 0.6261, 0.2444, 0.6512], ["Zn", 0.2995, 0.4774, 0.7779], ["O", 0.6611, 0.3158, 0.9631], ["N", 0.339, 0.6434, 0.5938], ["O", 0.2681, 0.5209, 0.6672], ["Zn", 0.1099, 0.1353, 0.8757], ["Zn", 0.824, 0.8308, 0.9456], ["Zn", 0.4474, 0.7188, 0.6555], ["O", 0.6245, 0.7674, 0.5926], ["O", 0.0419, 0.7784, 0.7151], ["Zn", 0.0677, 0.3921, 0.6573], ["O", 0.1962, 0.282, 0.7838], ["Zn", 0.9948, 0.8574, 0.8904], ["Zn", 0.8976, 0.5588, 0.6279], ["O", 0.6523, 0.8413, 0.9643], ["O", 0.3329, 0.3421, 0.9203], ["O", 0.8161, 0.8293, 0.7023], ["O", 0.8418, 0.2451, 0.8388], ["Zn", 0.8686, 0.1948, 0.8786], ["Si", 0.7042, 0.8521, 0.6851], ["Zn", 0.1578, 0.058, 0.9392], ["N", 0.4684, 0.4668, 0.5924], ["Zn", 0.0858, 0.4871, 0.8838], ["O", 0.0485, 0.926, 0.638], ["O", 0.5132, 0.9859, 0.9637], ["O", 0.4213, 0.7391, 0.8291], ["Si", 0.2825, 0.5856, 0.8313], ["O", 0.5328, 0.1165, 0.8226], ["O", 0.4778, 0.8845, 0.7809], ["O", 0.6664, 0.5509, 0.8162]]}, "structure_after_r2scan": {"lattice_angstrom": [[9.567, 5.524, 0.0], [-9.567, 5.524, 0.0], [0.0, 0.0, 50.497]], "sites_fractional": [["Ga", 0.0042, 0.5065, 0.5595], ["Ga", 0.1656, 0.8387, 0.5564], ["Ga", 0.9977, 0.9991, 0.5547], ["Ga", 0.1635, 0.3309, 0.555], ["Ga", 0.3332, 0.6642, 0.5563], ["Ga", 0.331, 0.1681, 0.5509], ["Ga", 0.4967, 0.4944, 0.5538], ["Ga", 0.6635, 0.8281, 0.5554], ["Ga", 0.4952, 0.0016, 0.5531], ["Ga", 0.6665, 0.3343, 0.5555], ["Ga", 0.8351, 0.6693, 0.5617], ["Ga", 0.829, 0.1643, 0.5562], ["N", 0.1686, 0.6717, 0.5445], ["N", 0.3285, 0.9998, 0.5414], ["N", 0.1623, 0.1646, 0.5415], ["N", 0.3311, 0.4985, 0.5418], ["N", 0.4987, 0.8342, 0.5432], ["N", 0.5005, 0.3318, 0.5415], ["N", 0.6688, 0.6626, 0.5438], ["N", 0.8295, 0.9965, 0.5432], ["N", 0.6639, 0.1666, 0.5423], ["N", 0.8371, 0.506, 0.5451], ["N", 0.9965, 0.8305, 0.5438], ["N", 0.9979, 0.3359, 0.5438], ["Ga", 0.1664, 0.6666, 0.5052], ["Ga", 0.3321, 0.9989, 0.5032], ["Ga", 0.1651, 0.1666, 0.5033], ["Ga", 0.3327, 0.4998, 0.5039], ["Ga", 0.4998, 0.8328, 0.5043], ["Ga", 0.5014, 0.334, 0.5033], ["Ga", 0.6687, 0.6662, 0.5049], ["Ga", 0.8326, 0.9998, 0.5044], ["Ga", 0.667, 0.1674, 0.504], ["Ga", 0.8352, 0.5026, 0.5058], ["Ga", 0.9986, 0.8316, 0.5049], ["Ga", 0.9996, 0.3346, 0.505], ["N", 0.0, 0.5, 0.4915], ["N", 0.1667, 0.8333, 0.4915], ["N", 0.0, 0.0, 0.4915], ["N", 0.1667, 0.3333, 0.4915], ["N", 0.3333, 0.6667, 0.4915], ["N", 0.3333, 0.1667, 0.4915], ["N", 0.5, 0.5, 0.4915], ["N", 0.6667, 0.8333, 0.4915], ["N", 0.5, 0.0, 0.4915], ["N", 0.6667, 0.3333, 0.4915], ["N", 0.8333, 0.6667, 0.4915], ["N", 0.8333, 0.1667, 0.4915], ["Ga", 0.0, 0.5, 0.4528], ["Ga", 0.1667, 0.8333, 0.4528], ["Ga", 0.0, 0.0, 0.4528], ["Ga", 0.1667, 0.3333, 0.4528], ["Ga", 0.3333, 0.6667, 0.4528], ["Ga", 0.3333, 0.1667, 0.4528], ["Ga", 0.5, 0.5, 0.4528], ["Ga", 0.6667, 0.8333, 0.4528], ["Ga", 0.5, 0.0, 0.4528], ["Ga", 0.6667, 0.3333, 0.4528], ["Ga", 0.8333, 0.6667, 0.4528], ["Ga", 0.8333, 0.1667, 0.4528], ["N", 0.1667, 0.6667, 0.4401], ["N", 0.3333, 1.0, 0.4401], ["N", 0.1667, 0.1667, 0.4401], ["N", 0.3333, 0.5, 0.4401], ["N", 0.5, 0.8333, 0.4401], ["N", 0.5, 0.3333, 0.4401], ["N", 0.6667, 0.6667, 0.4401], ["N", 0.8333, 1.0, 0.4401], ["N", 0.6667, 0.1667, 0.4401], ["N", 0.8333, 0.5, 0.4401], ["N", 0.0, 0.8333, 0.4401], ["N", 1.0, 0.3333, 0.4401], ["Ga", 0.1667, 0.6667, 0.4013], ["Ga", 0.3333, 1.0, 0.4013], ["Ga", 0.1667, 0.1667, 0.4013], ["Ga", 0.3333, 0.5, 0.4013], ["Ga", 0.5, 0.8333, 0.4013], ["Ga", 0.5, 0.3333, 0.4013], ["Ga", 0.6667, 0.6667, 0.4013], ["Ga", 0.8333, 1.0, 0.4013], ["Ga", 0.6667, 0.1667, 0.4013], ["Ga", 0.8333, 0.5, 0.4013], ["Ga", 0.0, 0.8333, 0.4013], ["Ga", 1.0, 0.3333, 0.4013], ["N", 0.0, 0.5, 0.3887], ["N", 0.1667, 0.8333, 0.3887], ["N", 0.0, 0.0, 0.3887], ["N", 0.1667, 0.3333, 0.3887], ["N", 0.3333, 0.6667, 0.3887], ["N", 0.3333, 0.1667, 0.3887], ["N", 0.5, 0.5, 0.3887], ["N", 0.6667, 0.8333, 0.3887], ["N", 0.5, 0.0, 0.3887], ["N", 0.6667, 0.3333, 0.3887], ["N", 0.8333, 0.6667, 0.3887], ["N", 0.8333, 0.1667, 0.3887], ["Ga", 0.0, 0.5, 0.3499], ["Ga", 0.1667, 0.8333, 0.3499], ["Ga", 0.0, 0.0, 0.3499], ["Ga", 0.1667, 0.3333, 0.3499], ["Ga", 0.3333, 0.6667, 0.3499], ["Ga", 0.3333, 0.1667, 0.3499], ["Ga", 0.5, 0.5, 0.3499], ["Ga", 0.6667, 0.8333, 0.3499], ["Ga", 0.5, 0.0, 0.3499], ["Ga", 0.6667, 0.3333, 0.3499], ["Ga", 0.8333, 0.6667, 0.3499], ["Ga", 0.8333, 0.1667, 0.3499], ["N", 0.1667, 0.6667, 0.3372], ["N", 0.3333, 1.0, 0.3372], ["N", 0.1667, 0.1667, 0.3372], ["N", 0.3333, 0.5, 0.3372], ["N", 0.5, 0.8333, 0.3372], ["N", 0.5, 0.3333, 0.3372], ["N", 0.6667, 0.6667, 0.3372], ["N", 0.8333, 1.0, 0.3372], ["N", 0.6667, 0.1667, 0.3372], ["N", 0.8333, 0.5, 0.3372], ["N", 0.0, 0.8333, 0.3372], ["N", 1.0, 0.3333, 0.3372], ["H", 0.3333, 1.0, 0.317], ["H", 0.1667, 0.1667, 0.317], ["H", 0.3333, 0.5, 0.317], ["H", 0.5, 0.8333, 0.317], ["H", 0.6667, 0.6667, 0.317], ["H", 0.6667, 0.1667, 0.317], ["H", 0.8333, 0.5, 0.317], ["H", 0.0, 0.8333, 0.317], ["H", 1.0, 0.3333, 0.317], ["Ga", 0.0092, 0.5222, 0.9997], ["Ga", 0.1581, 0.8137, 0.9998], ["Ga", 0.0043, 0.9999, 0.9978], ["Ga", 0.1721, 0.335, 0.9993], ["Ga", 0.342, 0.6706, 0.002], ["Ga", 0.3307, 0.1644, 0.9984], ["Ga", 0.5023, 0.4978, 0.0004], ["Ga", 0.6666, 0.833, 0.0006], ["Ga", 0.4997, 0.9978, 0.0004], ["Ga", 0.6661, 0.3332, 0.9988], ["Ga", 0.8317, 0.6677, 0.998], ["Ga", 0.8347, 0.1687, 0.0054], ["N", 0.1778, 0.6658, 0.016], ["N", 0.3274, 0.9925, 0.0107], ["N", 0.1646, 0.1659, 0.0126], ["N", 0.3367, 0.5011, 0.013], ["N", 0.5055, 0.8374, 0.0143], ["N", 0.4996, 0.3293, 0.0132], ["N", 0.6659, 0.6671, 0.0129], ["N", 0.837, 0.0015, 0.0121], ["N", 0.6666, 0.1666, 0.0128], ["N", 0.8342, 0.5016, 0.0118], ["N", 0.0003, 0.8314, 0.0119], ["N", 0.0032, 0.342, 0.0097], ["Ga", 0.1684, 0.6672, 0.053], ["Ga", 0.3315, 0.9988, 0.0503], ["Ga", 0.1665, 0.166, 0.0509], ["Ga", 0.3344, 0.5005, 0.0513], ["Ga", 0.5006, 0.8338, 0.0521], ["Ga", 0.4995, 0.3326, 0.0511], ["Ga", 0.6665, 0.6661, 0.0512], ["Ga", 0.8342, 0.9984, 0.0515], ["Ga", 0.6649, 0.167, 0.0518], ["Ga", 0.8329, 0.5005, 0.0507], ["Ga", 0.9998, 0.8329, 0.0506], ["Ga", 0.0029, 0.337, 0.0511], ["N", 0.0, 0.5, 0.0641], ["N", 0.1667, 0.8333, 0.0641], ["N", 0.0, 0.0, 0.0641], ["N", 0.1667, 0.3333, 0.0641], ["N", 0.3333, 0.6667, 0.0641], ["N", 0.3333, 0.1667, 0.0641], ["N", 0.5, 0.5, 0.0641], ["N", 0.6667, 0.8333, 0.0641], ["N", 0.5, 0.0, 0.0641], ["N", 0.6667, 0.3333, 0.0641], ["N", 0.8333, 0.6667, 0.0641], ["N", 0.8333, 0.1667, 0.0641], ["Ga", 0.0, 0.5, 0.1029], ["Ga", 0.1667, 0.8333, 0.1029], ["Ga", 0.0, 0.0, 0.1029], ["Ga", 0.1667, 0.3333, 0.1029], ["Ga", 0.3333, 0.6667, 0.1029], ["Ga", 0.3333, 0.1667, 0.1029], ["Ga", 0.5, 0.5, 0.1029], ["Ga", 0.6667, 0.8333, 0.1029], ["Ga", 0.5, 0.0, 0.1029], ["Ga", 0.6667, 0.3333, 0.1029], ["Ga", 0.8333, 0.6667, 0.1029], ["Ga", 0.8333, 0.1667, 0.1029], ["N", 0.1667, 0.6667, 0.1155], ["N", 0.3333, 1.0, 0.1155], ["N", 0.1667, 0.1667, 0.1155], ["N", 0.3333, 0.5, 0.1155], ["N", 0.5, 0.8333, 0.1155], ["N", 0.5, 0.3333, 0.1155], ["N", 0.6667, 0.6667, 0.1155], ["N", 0.8333, 1.0, 0.1155], ["N", 0.6667, 0.1667, 0.1155], ["N", 0.8333, 0.5, 0.1155], ["N", 0.0, 0.8333, 0.1155], ["N", 1.0, 0.3333, 0.1155], ["Ga", 0.1667, 0.6667, 0.1543], ["Ga", 0.3333, 1.0, 0.1543], ["Ga", 0.1667, 0.1667, 0.1543], ["Ga", 0.3333, 0.5, 0.1543], ["Ga", 0.5, 0.8333, 0.1543], ["Ga", 0.5, 0.3333, 0.1543], ["Ga", 0.6667, 0.6667, 0.1543], ["Ga", 0.8333, 1.0, 0.1543], ["Ga", 0.6667, 0.1667, 0.1543], ["Ga", 0.8333, 0.5, 0.1543], ["Ga", 0.0, 0.8333, 0.1543], ["Ga", 1.0, 0.3333, 0.1543], ["N", 0.0, 0.5, 0.167], ["N", 0.1667, 0.8333, 0.167], ["N", 0.0, 0.0, 0.167], ["N", 0.1667, 0.3333, 0.167], ["N", 0.3333, 0.6667, 0.167], ["N", 0.3333, 0.1667, 0.167], ["N", 0.5, 0.5, 0.167], ["N", 0.6667, 0.8333, 0.167], ["N", 0.5, 0.0, 0.167], ["N", 0.6667, 0.3333, 0.167], ["N", 0.8333, 0.6667, 0.167], ["N", 0.8333, 0.1667, 0.167], ["Ga", 0.0, 0.5, 0.2057], ["Ga", 0.1667, 0.8333, 0.2057], ["Ga", 0.0, 0.0, 0.2057], ["Ga", 0.1667, 0.3333, 0.2057], ["Ga", 0.3333, 0.6667, 0.2057], ["Ga", 0.3333, 0.1667, 0.2057], ["Ga", 0.5, 0.5, 0.2057], ["Ga", 0.6667, 0.8333, 0.2057], ["Ga", 0.5, 0.0, 0.2057], ["Ga", 0.6667, 0.3333, 0.2057], ["Ga", 0.8333, 0.6667, 0.2057], ["Ga", 0.8333, 0.1667, 0.2057], ["N", 0.1667, 0.6667, 0.2184], ["N", 0.3333, 1.0, 0.2184], ["N", 0.1667, 0.1667, 0.2184], ["N", 0.3333, 0.5, 0.2184], ["N", 0.5, 0.8333, 0.2184], ["N", 0.5, 0.3333, 0.2184], ["N", 0.6667, 0.6667, 0.2184], ["N", 0.8333, 1.0, 0.2184], ["N", 0.6667, 0.1667, 0.2184], ["N", 0.8333, 0.5, 0.2184], ["N", 0.0, 0.8333, 0.2184], ["N", 1.0, 0.3333, 0.2184], ["H", 0.3333, 1.0, 0.2386], ["H", 0.1667, 0.1667, 0.2386], ["H", 0.3333, 0.5, 0.2386], ["H", 0.5, 0.8333, 0.2386], ["H", 0.6667, 0.6667, 0.2386], ["H", 0.6667, 0.1667, 0.2386], ["H", 0.8333, 0.5, 0.2386], ["H", 0.0, 0.8333, 0.2386], ["H", 1.0, 0.3333, 0.2386], ["O", 0.5226, 0.7207, 0.6865], ["O", 0.6041, 0.0615, 0.645], ["Zn", 0.1684, 0.4699, 0.6076], ["O", 0.5036, 0.8372, 0.9211], ["O", 0.4884, 0.4696, 0.9642], ["Zn", 0.1786, 0.7856, 0.8571], ["Zn", 0.5903, 0.3093, 0.8893], ["Si", 0.3152, 0.0487, 0.8912], ["Zn", 0.1806, 0.6388, 0.6683], ["O", 0.5618, 0.5452, 0.7407], ["Zn", 0.5019, 0.2243, 0.7554], ["Zn", 0.3558, 0.8604, 0.8105], ["Zn", 0.6496, 0.8595, 0.8658], ["Si", 0.3354, 0.0352, 0.6039], ["Zn", 0.6271, 0.5512, 0.7787], ["O", 0.3345, 0.9366, 0.6961], ["N", 0.2514, 0.928, 0.8273], ["Zn", 0.1224, 0.517, 0.7395], ["O", 0.3097, 0.7759, 0.6436], ["O", 0.3291, 0.2985, 0.634], ["Si", 0.3724, 0.0987, 0.832], ["O", 0.4597, 0.0144, 0.5897], ["Zn", 0.3402, 0.1587, 0.6992], ["O", 0.665, 0.3523, 0.853], ["Zn", 0.9622, 0.5926, 0.6972], ["O", 0.8813, 0.4002, 0.8797], ["Zn", 0.0588, 0.0713, 0.66], ["Si", 0.8238, 0.3807, 0.8493], ["N", 0.1573, 0.033, 0.9015], ["O", 0.0746, 0.6686, 0.9716], ["Si", 0.9052, 0.8371, 0.7756], ["O", 0.3384, 0.2054, 0.7392], ["O", 0.5359, 0.0763, 0.7428], ["N", 0.1678, 0.3059, 0.5924], ["Zn", 0.8047, 0.4844, 0.7515], ["N", 0.9746, 0.1819, 0.648], ["Zn", 0.6255, 0.417, 0.6846], ["Zn", 0.6525, 0.0808, 0.838], ["Zn", 0.1849, 0.6423, 0.9459], ["Zn", 0.3936, 0.961, 0.6596], ["O", 0.3753, 0.227, 0.815], ["Zn", 0.2135, 0.7229, 0.6087], ["N", 0.6896, 0.4363, 0.6462], ["Zn", 0.85, 0.656, 0.8304], ["Zn", 0.7351, 0.6571, 0.7232], ["O", 0.7437, 0.8711, 0.6558], ["Zn", 0.598, 0.4376, 0.6146], ["Zn", 0.5911, 0.3401, 0.815], ["Si", 0.5106, 0.8459, 0.9522], ["O", 0.8189, 0.8153, 0.9077], ["Zn", 0.0791, 0.9337, 0.8289], ["O", 0.3318, 0.1749, 0.5895], ["Si", 0.4835, 0.6348, 0.602], ["O", 0.5355, 0.2002, 0.6873], ["Zn", 0.5099, 0.9822, 0.9004], ["O", 0.9651, 0.7976, 0.8017], ["O", 0.0008, 0.9927, 0.5916], ["O", 0.6971, 0.9398, 0.829], ["O", 0.6608, 0.4763, 0.9091], ["O", 0.3729, 0.0769, 0.6339], ["O", 0.0247, 0.9566, 0.7555], ["O", 0.1418, 0.0871, 0.6933], ["Si", 0.018, 0.8712, 0.6081], ["O", 0.5286, 0.6352, 0.6325], ["O", 0.7975, 0.6651, 0.9631], ["O", 0.694, 0.0013, 0.6927], ["O", 0.8999, 0.5041, 0.8271], ["O", 0.4302, 0.3771, 0.6916], ["O", 0.8205, 0.6875, 0.7595], ["O", 0.1498, 0.5263, 0.9185], ["Zn", 0.5724, 0.0676, 0.705], ["Zn", 0.4922, 0.1689, 0.9455], ["O", 0.3122, 0.4644, 0.8368], ["Zn", 0.8441, 0.3404, 0.6021], ["Zn", 0.7816, 0.0777, 0.6568], ["N", 0.0574, 0.0923, 0.8381], ["O", 0.0476, 0.2654, 0.8896], ["Zn", 0.636, 0.0606, 0.6082], ["O", 0.7789, 0.5088, 0.7119], ["Si", 0.2126, 0.8153, 0.7151], ["N", 0.8683, 0.7082, 0.6021], ["O", 0.9712, 0.4864, 0.7605], ["O", 0.674, 0.0346, 0.8775], ["O", 0.3572, 0.1389, 0.8629], ["Zn", 0.6789, 0.4897, 0.9459], ["O", 0.2063, 0.3458, 0.9637], ["Zn", 0.0075, 0.9404, 0.7157], ["O", 0.9815, 0.5186, 0.6607], ["Zn", 0.1759, 0.1435, 0.7627], ["N", 0.0214, 0.5203, 0.599], ["O", 0.3655, 0.712, 0.9656], ["O", 0.9848, 0.7671, 0.8582], ["O", 0.6706, 0.3391, 0.5917], ["O", 0.8039, 0.8959, 0.7859], ["Zn", 0.6825, 0.6347, 0.8932], ["N", 0.2899, 0.5072, 0.7395], ["N", 0.3273, 0.1783, 0.9612], ["N", 0.4722, 0.1357, 0.9083], ["O", 0.1923, 0.5553, 0.8032], ["Si", 0.344, 0.3381, 0.9519], ["N", 0.1781, 0.8813, 0.5955], ["O", 0.6432, 0.3721, 0.7747], ["O", 0.2801, 0.8539, 0.7453], ["O", 0.6126, 0.6795, 0.8638], ["Zn", 0.3751, 0.3976, 0.728], ["O", 0.4988, 0.8242, 0.7338], ["Zn", 0.2121, 0.2594, 0.8217], ["O", 0.2969, 0.893, 0.8867], ["O", 0.4931, 0.619, 0.7895], ["O", 0.1742, 0.6024, 0.8546], ["Zn", 0.5968, 0.8164, 0.8004], ["Zn", 0.1805, 0.374, 0.917], ["O", 0.9908, 0.9871, 0.9617], ["Zn", 0.9831, 0.1588, 0.6094], ["Zn", 0.7482, 0.76, 0.6266], ["Si", 0.3166, 0.3138, 0.6033], ["Si", 0.4478, 0.9124, 0.7518], ["Zn", 0.5163, 0.5682, 0.8336], ["Zn", 0.335, 0.4034, 0.6642], ["Zn", 0.4907, 0.6664, 0.7525], ["Zn", 0.3626, 0.6554, 0.7111], ["Zn", 0.888, 0.02, 0.8191], ["Zn", 0.0023, 0.5051, 0.7972], ["N", 0.8172, 0.1569, 0.5934], ["N", 0.1778, 0.6493, 0.7065], ["Zn", 0.5968, 0.2343, 0.649], ["Zn", 0.2775, 0.4725, 0.779], ["O", 0.6596, 0.3205, 0.963], ["N", 0.3393, 0.6471, 0.5941], ["O", 0.2363, 0.4984, 0.6547], ["Zn", 0.1, 0.1343, 0.8753], ["Zn", 0.8218, 0.8321, 0.9448], ["Zn", 0.427, 0.6967, 0.6531], ["O", 0.6262, 0.7749, 0.5909], ["O", 0.0569, 0.7946, 0.7114], ["Zn", 0.0226, 0.366, 0.656], ["O", 0.1766, 0.2773, 0.7848], ["Zn", 0.9876, 0.8609, 0.8901], ["Zn", 0.8795, 0.5531, 0.6298], ["O", 0.649, 0.8426, 0.9642], ["O", 0.3328, 0.3466, 0.9205], ["O", 0.7936, 0.8299, 0.7057], ["O", 0.837, 0.2476, 0.839], ["Zn", 0.8614, 0.196, 0.8783], ["Si", 0.6862, 0.8514, 0.6866], ["Zn", 0.155, 0.063, 0.9389], ["N", 0.4673, 0.4708, 0.5917], ["Zn", 0.0769, 0.4909, 0.8842], ["O", 0.0309, 0.9108, 0.6387], ["O", 0.5117, 0.9879, 0.9639], ["O", 0.4132, 0.7414, 0.8304], ["Si", 0.2731, 0.5884, 0.8322], ["O", 0.5235, 0.1192, 0.8225], ["O", 0.475, 0.8871, 0.782], ["O", 0.6609, 0.5458, 0.8171]]}, "definitions": "The barrier for holes is the channel's valence edge less the insulator's, and that for electrons is the insulator's conduction edge less the channel's. By our own rule, the glass's valence edge passes over one filled level for every 20 anions, which in oxides usually puts it 0.2 to 0.7 eV under the highest, and with nitrogen can put it further. Its conduction edge passes over up to as many empty levels that are spread over fewer than ten atoms.", "run_times": ["r²SCAN and HSE06 on the channel's crystal (4 atoms): 11 s on 16 vCPUs (Intel Xeon).", "melt, quench and vibrations of the glass with PET-MAD, 6 runs (136 atoms): 2,108 to 3,114 s each on 4 vCPUs (AMD EPYC, Intel Xeon).", "r²SCAN relaxation of the glass in the DFT code, 6 runs (136 atoms): 397 to 1,046 s each on 16 vCPUs (AMD EPYC, Intel Xeon).", "levels of the glass in the DFT code, once with HSE06 and twice with dielectric-dependent PBE0, 6 runs (136 atoms): 532 to 1,501 s each on 16 vCPUs (AMD EPYC, Intel Xeon).", "melt and quench of the insulator on the channel with PET-MAD, 10 runs (323 atoms): 772 to 1,917 s each on 16 vCPUs (AMD EPYC, Intel Xeon).", "r²SCAN relaxation of the stack in the DFT code, 10 runs (413 atoms): 379 to 1,086 s each on 16 vCPUs (AMD EPYC, Intel Xeon)."]}